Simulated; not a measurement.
{"formula": "SrBiO(AsO4)", "space_group": "P-1", "property": "electronic permittivity and Born charges", "method": {"name": "HSE06 perturbation theory, with the ions held, on the structure from r²SCAN", "program": "dft", "known_error": "In our tests of HSE06 on 19 crystals without moments, the electronic permittivity was typically 2% from the measured one, and at worst 35% too low."}, "notes": ["The indices and the reflectance, at normal incidence, hold well below the gap and above the vibrations, and the polarisability is by Clausius and Mossotti's relation. A single permittivity is a mean over directions, and the single index and the reflectance follow from the mean electronic permittivity. The principal indices are listed lowest first, and the birefringence is their spread.", "Tensors have x along a and y in the plane of a and b, and a Born tensor is that of the atom at its site's listed position, with a row for each direction of the field. An element's sites are numbered in the structure's order.", "The structure's stability wasn't tested in HSE06.", "The values leave out spin–orbit coupling.", "The remaining notes are on the crystal's structure and ground state.", "With spin–orbit coupling a gap in r²SCAN is usually too narrow, so it needn't be nearer the real one than the gap without."], "caution": "Some of these results are doubtful; see the notes after them.", "values": {"electronic_permittivity": 3.48, "refractive_index": 1.87, "principal_refractive_indices": [1.792, 1.884, 1.919], "birefringence": 0.127, "reflectance_below_the_gap": 0.091, "electronic_polarisability_Å3_per_formula_unit": 13.6, "electronic_permittivity_tensor": [[3.32, 0.19, -0.03], [0.19, 3.58, 0.01], [-0.03, 0.01, 3.55]], "born_charges_e": [{"site": "Sr", "mean": 2.53, "tensor": [[2.81, -0.1, 0.03], [-0.17, 2.39, 0.01], [0.07, 0.05, 2.41]]}, {"site": "Bi", "mean": 3.93, "tensor": [[3.42, 0.82, -0.37], [1.05, 3.86, -0.18], [-0.34, 0.2, 4.5]]}, {"site": "As", "mean": 3.62, "tensor": [[3.22, 0.67, 0.19], [0.21, 3.86, 0.36], [0.02, -0.46, 3.78]]}, {"site": "O1", "mean": -1.74, "tensor": [[-2.01, 0.3, 0.11], [0.25, -1.76, -0.09], [0.14, 0.06, -1.44]]}, {"site": "O2", "mean": -1.97, "tensor": [[-1.84, -0.38, -0.52], [-0.51, -2.24, -0.78], [-0.52, -0.62, -1.83]]}, {"site": "O3", "mean": -2.15, "tensor": [[-2.11, -0.34, -0.2], [-0.08, -2.93, -0.23], [-0.24, -0.53, -1.4]]}, {"site": "O4", "mean": -2.11, "tensor": [[-1.43, -0.26, 0.11], [-0.12, -1.32, 0.3], [-0.04, 0.61, -3.59]]}, {"site": "O5", "mean": -2.12, "tensor": [[-2.06, -0.7, 0.65], [-0.64, -1.86, 0.6], [0.92, 0.69, -2.43]]}]}, "structure": {"cell": {"a": 5.859, "b": 7.063, "c": 7.11, "alpha": 105.67, "beta": 110.55, "gamma": 100.45}, "sites": [["Sr", "2i", 0.1816, 0.115, 0.3287], ["Bi", "2i", 0.4087, 0.7448, 0.9646], ["As", "2i", 0.1802, 0.656, 0.3672], ["O", "2i", 0.0433, 0.226, 0.6315], ["O", "2i", 0.0533, 0.4061, 0.2003], ["O", "2i", 0.2602, 0.9941, 0.969], ["O", "2i", 0.3716, 0.6666, 0.6154], ["O", "2i", 0.3885, 0.8006, 0.3034]], "relaxed_in": "r²SCAN", "starting_structure": "a guess, made by putting other elements into another crystal's structure, and relaxing or resizing it with learned potentials"}, "ground_state": {"method": "r²SCAN", "program": "dft", "energy_above_hull_meV_per_atom": 0, "magnetic_order": "none"}, "notes_on_the_results": {"notes": ["Those differ slightly, which adds to the error of any difference between the runs, and can by itself fail a check.", "The field's k-mesh was a little too coarse. So HSE06's response is corrected by two thirds of the change that r²SCAN shows from that mesh to a converged one, since HSE06's electronic permittivity changed by about that share in our tests. Uncorrected, the mean electronic permittivity is 3.44.", "The remaining notes are on the crystal's structure and ground state.", "Without spin–orbit coupling, a wide gap in r²SCAN of an oxide of Bi is typically within about 10% of the measured edge of absorption."]}, "run_times": {"this_property": ["HSE06 single point (16 atoms, 12 k-points): 12 s on 16 vCPUs (AMD EPYC).", "HSE06 DFPT permittivity and Born charges with their ground state (16 atoms, 12 k-points): 7.3 min on 16 vCPUs (AMD EPYC).", "r²SCAN DFPT permittivity and Born charges with their ground state (16 atoms, 12 k-points): 95 s on 16 vCPUs (AMD EPYC).", "r²SCAN DFPT permittivity and Born charges with their ground state (16 atoms, 36 k-points, further k-points of its own for the field's response): 22 s on 16 vCPUs (AMD EPYC).", "Together these used 2.5 vCPU-hours."]}}